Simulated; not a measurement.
{"series": "Loss of I from MO2I2 as a radical, in the gas", "what_changes": "the central atom, M", "about": "These values are gathered from the members' own records, and the series may have further members that aren't given here. A pair of members is compared in the methods that have both. The methods disagree on it if two put it in opposite orders, each by more than any stated margin, and it's otherwise too close to tell if one is within that margin. Signs are counted likewise. A percentage is null where the mean size is within the margin. Agreement between methods doesn't show that they're right.", "quantities": [{"quantity": "the reaction's enthalpy at 298 K, in kJ/mol", "methods_and_checks": ["Single points, in Gaussian bases, on PBE0-D3(BJ) structures, with shared vibrational and spin–orbit terms. CCSD(T) is in a triple-zeta basis, with MP2's correction to quadruple zeta. A member may never have been made. The check that follows covers only the members that are marked as within it. On 30 measured transition metals' bond enthalpies (nearly all to F, Cl or methyl, and none of them to Zr or Hf), ωB97M-V is off by a mean of 18 kJ/mol (4.8%), and passes the marks that were set beforehand."], "members": [{"member": "CrO2I2", "note": "It's within the check. ωB97M-V's reaction energy is 45 kJ/mol below CCSD(T)'s 215 (both electronic), so the main value is unsure. CCSD(T) is unsure for CrO2I, whose T1 diagnostic is 0.041. Its own record has more doubts.", "ωB97M-V": 138.1, "PBE0-D3(BJ)": 169.2, "r²SCAN-D4": 210.2, "ωB97M(2)": 247.6, "CCSD(T)": 183.0}, {"member": "MoO2I2", "note": "It's within the check.", "ωB97M-V": 255.1, "PBE0-D3(BJ)": 281.4, "r²SCAN-D4": 292.5, "ωB97M(2)": 288.6, "CCSD(T)": 279.7}, {"member": "WO2I2", "note": "It's within the check.", "ωB97M-V": 289.0, "PBE0-D3(BJ)": 311.1, "r²SCAN-D4": 315.9, "ωB97M(2)": 318.8, "CCSD(T)": 310.8}], "agreement": {"margin": 4.0, "all methods": {"on_each_member's_sign": {"agree": 3, "disagree": 0}, "on_each_pair's_order": {"agree": 3, "disagree": 0}}, "PBE0-D3(BJ) against ωB97M-V": {"on_each_member's_sign": {"agree": 3, "disagree": 0}, "on_each_pair's_order": {"agree": 3, "disagree": 0}, "mean_difference": 26.5, "mean_absolute_difference_as_percent_of_the_mean_size": 11.7, "mean_absolute_difference_in_changes_between_members_as_percent_of_their_mean_size": 6.0}, "r²SCAN-D4 against ωB97M-V": {"on_each_member's_sign": {"agree": 3, "disagree": 0}, "on_each_pair's_order": {"agree": 3, "disagree": 0}, "mean_difference": 45.5, "mean_absolute_difference_as_percent_of_the_mean_size": 20.0, "mean_absolute_difference_in_changes_between_members_as_percent_of_their_mean_size": 30.0}, "ωB97M(2) against ωB97M-V": {"on_each_member's_sign": {"agree": 3, "disagree": 0}, "on_each_pair's_order": {"agree": 3, "disagree": 0}, "mean_difference": 57.6, "mean_absolute_difference_as_percent_of_the_mean_size": 25.3, "mean_absolute_difference_in_changes_between_members_as_percent_of_their_mean_size": 52.8}, "CCSD(T) against ωB97M-V": {"on_each_member's_sign": {"agree": 3, "disagree": 0}, "on_each_pair's_order": {"agree": 3, "disagree": 0}, "mean_difference": 30.4, "mean_absolute_difference_as_percent_of_the_mean_size": 13.4, "mean_absolute_difference_in_changes_between_members_as_percent_of_their_mean_size": 15.3}}}, {"quantity": "the length of the bond that breaks, in Å", "methods_and_checks": ["Relaxed in PBE0-D3(BJ), in the DFT code. On 33 measured gas-phase bond lengths, PBE0-D3(BJ) is off by a mean of 0.009 Å (0.5%), and passes the marks that were set beforehand."], "members": [{"member": "CrO2I2", "PBE0-D3(BJ)": 2.46}, {"member": "MoO2I2", "PBE0-D3(BJ)": 2.599}, {"member": "WO2I2", "PBE0-D3(BJ)": 2.601}]}]}